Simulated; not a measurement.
{"formula": "Sr2ScO3I", "space_group": "P4/nmm", "property": "refractive index and optical absorption", "method": {"name": "r²SCAN+rVV10 by independent particles, moved to HSE06's gap, without excitons, local fields, phonons or spin–orbit coupling", "program": "dft", "known_error": "In our tests on 54 crystals with direct gaps over 1.2 eV, it missed the refractive index measured below the gap by 3% on average, while Abbe numbers were about a quarter too high, and absorption near the edge was often only half the measured."}, "notes": ["Local fields would lower the index and the absorption most for light polarised perpendicular to its layers. In our tests on four layered semiconductors, that index less the one within the layers was 0.2 to 0.6 too high, so a large birefringence may be half the real one, and a small one many times too small or of the wrong sign. If p, d or f levels of I form a band edge, spin–orbit coupling mixes them, which can brighten a weak or forbidden transition, though not one that parity forbids, and can shrink the spread between polarisations.", "The remaining notes are on the crystal's structure and ground state.", "The gap in r²SCAN+rVV10 is typically 20 to 30% too narrow, by our tests.", "With spin–orbit coupling a gap in r²SCAN+rVV10 is usually too narrow, so it needn't be nearer the real one than the gap without."], "caution": "Some of these results are doubtful; see the notes after them.", "structure": {"origin_choice": 2, "cell": {"a": 4.102, "c": 16.128}, "sites": [["Sr", "2c", 0.25, 0.25, 0.0837], ["Sr", "2c", 0.25, 0.25, 0.3006], ["Sc", "2c", 0.25, 0.25, 0.8141], ["O", "2c", 0.25, 0.25, 0.9358], ["O", "4f", 0.75, 0.25, 0.205], ["I", "2c", 0.25, 0.25, 0.5964]], "relaxed_in": "r²SCAN+rVV10", "starting_structure": "a guess, made by putting other elements into another crystal's structure, and relaxing or resizing it with learned potentials"}, "values": {"refractive_index_at_long_wavelengths": 1.96, "electronic_permittivity": 3.86, "refractive_index_at_589_nm": 2.01, "refractive_index_at_589_nm_by_polarisation": {"across c": 2.0, "along c": 2.03}, "birefringence_at_long_wavelengths": 0.024, "birefringence_at_589_nm": 0.027, "abbe_number": 32, "onset_of_direct_absorption_at_1_per_μm_eV": 5.33, "onset_above_band_gap_eV": 0.35, "onset_of_direct_absorption_at_10_per_μm_eV": 6.01, "direct_absorption_at_589_nm_per_μm": 0, "efficiency_of_an_ideal_solar_cell_0.5_μm_thick_by_direct_absorption_percent": 0.0}, "ground_state": {"method": "r²SCAN+rVV10", "program": "dft", "energy_above_hull_meV_per_atom": 0, "magnetic_order": "none"}, "notes_on_the_results": {"notes": ["Every transition is moved up by 0.67 eV, which makes the least direct gap 4.98 eV, as in HSE06. That is also its band gap.", "The transition across r²SCAN+rVV10's least direct gap, at Γ, is weak: its Kane energy 2|p|²/m is 0.43 eV, as a mean over polarisations (0.65 across c and 0.00 along c). That is summed over the 2 transitions within about 0.03 eV of the lowest. The first transition at that point whose mean Kane energy is 1 eV or more lies 0.37 eV higher.", "Direct absorption that is under 1 per μm, but can still matter in a thick piece, begins at the least direct gap of 4.98 eV.", "Some polarisation reaches 1 per μm at 5.30 eV, and at 5.44 eV all of them do, a spread of 0.15 eV. By axis, it is first reached at 5.44 eV across c and 5.30 eV along c.", "Up to 12 eV, the mean ε₂, smoothed by 0.1 eV, has peaks of 7.7 at 6.9 eV and 6.5 at 8.5 eV.", "Spin–orbit coupling, which is left out, narrows the least direct gap by 0.35 eV, and may move the onsets by as much.", "The onsets share the error of HSE06's gap. In our tests on crystals other than halides to which it gave 4 to 6 eV, HSE06 missed 14 measured band gaps by 0.4 eV on average, nearly always too narrow, and 28 edges of absorption by as much, either way."]}, "run_times": {"this_property": ["HSE06 single point with band energies (14 atoms, 36 k-points, bands at 4 k-points): 25 s on 16 vCPUs (Intel Xeon).", "r²SCAN+rVV10 single point with independent-particle optics (14 atoms, 64 k-points, 16-point k-mesh for the optics, 149 bands, k·p interpolation between the k-points): 40 s on 4 vCPUs (AMD EPYC).", "r²SCAN+rVV10 single point with independent-particle optics (14 atoms, 64 k-points, 1 k-point for the optics, 59 empty bands): 19 s on 4 vCPUs (AMD EPYC).", "Together these used 11 vCPU-minutes."]}}